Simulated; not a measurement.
{"formula": "NiPd3Se4", "space_group": "P4_2/m", "property": "band gap", "method": {"name": "HSE06, without phonons or spin–orbit coupling, but for the values that name the coupling", "program": "dft", "known_error": "In our tests on eight compounds of Cr, Fe, Co or Ni without moments, HSE06's gap was always wider than the measured one, by 0.5 to 2.3 eV, about as much as it lay above plain r²SCAN's."}, "notes": ["HSE06's band edges were sought on its k-mesh, at points where the ground state's bands lie at or near their edges, and where its own levels pointed to a narrower gap. So a place that symmetry doesn't fix is usually taken from those bands, and is only rough.", "The change that spin–orbit coupling makes to the gap is from HSE06 made self-consistent with it.", "Coordinates of k are in the reciprocal axes of the conventional cell."], "caution": "The crystal's structure or ground state is in some doubt; see the notes after the results.", "structure": {"cell": {"a": 6.717, "c": 6.877}, "sites": [["Ni", "2c", 0, 0.5, 0], ["Pd", "2e", 0, 0, 0.25], ["Pd", "4j", 0.4596, 0.261, 0], ["Se", "8k", 0.181, 0.3195, 0.2244]], "relaxed_in": "r²SCAN", "starting_structure": "a calculated one, made by putting other elements into a structure from the Materials Project or the Crystallography Open Database and relaxing it with the learned potential PET-OMat"}, "values": {"band_gap_eV": 0.41, "gap_type": "indirect", "valence_top_at": "Z", "conduction_bottom_at": "Γ", "least_direct_gap_eV": 0.79, "least_direct_gap_at": "near k = (0, 0, 0.28)", "band_gap_with_spin_orbit_eV": 0.42, "valence_top_with_spin_orbit_at": "near k = (0, 0, 0.48)", "least_direct_gap_with_spin_orbit_eV": 0.73}, "ground_state": {"method": "r²SCAN", "program": "dft", "energy_above_hull_meV_per_atom": 5, "band_gap_eV": 0.0, "magnetic_order": "none"}, "notes_on_the_results": {"notes": ["The remaining notes are on the crystal's structure and ground state.", "The ground state's bands, in r²SCAN, touch or overlap only slightly, and that functional can close a real gap."]}, "run_times": {"this_property": ["HSE06 single point with band energies, 13 runs (16 atoms): from 27 s (3×3×3 k-mesh, bands at 9 k-points) to 90 s (54 k-points, bands at 6 k-points) on 16 vCPUs, summing to 10 min.", "HSE06 single point, 3 runs (16 atoms): from 14 s (3×3×3 k-mesh) to 53 s (54 k-points) on 16 vCPUs (Intel Xeon), summing to 90 s.", "r²SCAN+SOC single point with band energies (16 atoms, 96 k-points, with a search for the band edges over many further k-points): 29 s on 16 vCPUs (Intel Xeon).", "HSE06+SOC single point with band energies, 3 runs (16 atoms, 32 k-points): from 7.3 min (bands at 6 k-points) to 14 min (bands at 5 k-points) on 16 vCPUs (Intel Xeon), summing to 33 min.", "Together these used 12 vCPU-hours."]}}